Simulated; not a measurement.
{"formula": "BaPdGe2Si", "space_group": "I4mm", "property": "band gap", "method": {"name": "HSE06, without phonons or spin–orbit coupling", "program": "dft", "known_error": "In our tests HSE06 closed several narrow gaps, of up to 0.3 eV, and an optical one of 0.75 eV. A zero can also be false where the real crystal has a lower symmetry."}, "structure": {"cell": {"a": 4.534, "c": 10.239}, "sites": [["Ba", "2a", 0, 0, 0], ["Pd", "2a", 0, 0, 0.3614], ["Ge", "4b", 0, 0.5, 0.246], ["Si", "2a", 0, 0, 0.6068]], "relaxed_in": "r²SCAN", "starting_structure": "a calculated one from the Open Quantum Materials Database"}, "values": {"band_gap_eV": 0.0}, "ground_state": {"method": "r²SCAN", "program": "dft", "energy_above_hull_meV_per_atom": 36, "band_gap_eV": 0.0, "magnetic_order": "none"}, "run_times": {"this_property": ["HSE06 single point with band energies (5 atoms, 147 k-points, bands at 6 k-points): 18 s on 16 vCPUs (Intel Xeon)."]}}